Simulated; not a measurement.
{"formula": "HfPd8Sn2", "space_group": "C2/m", "property": "plasma frequency and Fermi velocity", "method": {"name": "r²SCAN", "program": "The DFT code and BoltzTraP2 26.3.1", "known_error": "In our tests on 28 metals, its plasma frequencies missed the measured ones by 13% in the median and were mostly too high, most of all in the magnets Fe and FeSn, at 1.7 and 2.6 times the measured."}, "notes": ["BoltzTraP2 interpolated the bands from 6994 irreducible k-points. The sums over the Fermi surface are at 300 K, without spin–orbit coupling. The plasma frequency is Drude's, unscreened. All electrons are taken to have one mean free path λ, which isn't calculated. Correlations that make electrons heavier are left out."], "values": {"plasma_frequency_eV": 3.48, "rms_fermi_velocity_1e5_m_per_s": 4.04, "resistivity_times_mean_free_path_1e-16_ohm_m2": 18.1, "lowest_plasma_frequency_eV": 3.12, "highest_plasma_frequency_eV": 3.75, "resistivity_times_mean_free_path_along_best_axis_1e-16_ohm_m2": 15.1, "resistivity_times_mean_free_path_along_worst_axis_1e-16_ohm_m2": 23.7}, "structure": {"cell": {"a": 14.455, "b": 4.082, "c": 6.515, "beta": 110.49}, "sites": [["Hf", "2a", 0, 0, 0], ["Pd", "4i", 0.0953, 0, 0.4511], ["Pd", "4i", 0.1754, 0, 0.9216], ["Pd", "4i", 0.3546, 0, 0.7973], ["Pd", "4i", 0.464, 0, 0.2641], ["Sn", "4i", 0.2914, 0, 0.3376]], "relaxed_in": "r²SCAN", "starting_structure": "a calculated one from the Alexandria database"}, "ground_state": {"method": "r²SCAN", "program": "dft", "energy_above_hull_meV_per_atom": 76, "magnetic_order": "none"}, "notes_on_the_results": {"notes": ["The plasma frequency is 3.75 eV along b, 3.53 at 5° from the normal to the ab plane and 3.12 at 5° from a, with a root mean square of 3.48. On their own k-mesh, these sums have 0.46 states per eV and atom at the Fermi level.", "The resistivity times λ is 15.1 × 10⁻¹⁶ Ω m² along b, 17.5 at 9° from c and 23.7 at 9° from the normal to the bc plane, with a harmonic mean of 18.1."]}, "run_times": {"this_property": ["r²SCAN single point with band energies, 18 runs (11 atoms, 270 k-points): from 18 s (bands at 121 k-points) to 69 s (bands at 874 k-points) on 16 vCPUs, summing to 12 min.", "BoltzTraP2, band interpolation and Boltzmann transport, 4 runs (11 atoms): from 5 s (5 bands, 121 irreducible k-points) to 37 s (6 bands, 2,577 irreducible k-points) on 4 vCPUs (AMD EPYC), summing to 60 s.", "BoltzTraP2, band interpolation and Boltzmann transport (11 atoms, 6 bands, 6,994 irreducible k-points): 1.8 min on 32 vCPUs (AMD EPYC).", "Together these used 4.3 vCPU-hours."]}}